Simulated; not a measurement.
{"formula": "La4InGa3", "space_group": "R-3m", "property": "electric field gradients and quadrupole couplings", "method": {"name": "r²SCAN", "program": "dft", "known_error": "In our tests on 74 crystals, 83 quadrupole couplings of various elements lay typically 10% from the measured ones, and within 25% four times in five, though small ones can be far off."}, "notes": ["The gradients are for atoms at rest. Vzz is the tensor's principal value of largest size. A coupling is the size of eQVzz/h, for the isotope's tabulated quadrupole moment Q (Stone, IAEA, INDC(NDS)-0833, 2021). A site's number counts its element's sites in the structure's order.", "Spin–orbit coupling is left out, which can move the gradients at and beside In. In our tests it moved some heavy elements' by next to nothing, and Bi's in Bi₂Se₃ by over half."], "caution": "Some of these results are doubtful; see the notes after them.", "values": {"sites": {"La1": {"Vzz_1e21_V_per_m2": 0.96, "asymmetry": 0.0, "isotope": "139La", "quadrupole_coupling_size_MHz": 4.77, "highest_NQR_line_MHz": 1.02}, "La2": {"Vzz_1e21_V_per_m2": -1.67, "asymmetry": 0.0, "isotope": "139La", "quadrupole_coupling_size_MHz": 8.29, "highest_NQR_line_MHz": 1.78}, "In": {"Vzz_1e21_V_per_m2": -0.74, "asymmetry": 0.0, "isotope": "115In", "quadrupole_coupling_size_MHz": 13.8, "highest_NQR_line_MHz": 2.29}, "Ga1": {"Vzz_1e21_V_per_m2": 0.67, "asymmetry": 0.0, "Vzz_axis": "along c (towards a neighbouring La)", "isotope": "69Ga", "quadrupole_coupling_size_MHz": 2.77, "highest_NQR_line_MHz": 1.38}, "Ga2": {"Vzz_1e21_V_per_m2": 0.04, "asymmetry": 0.0, "Vzz_axis": "along c (towards a neighbouring La)", "isotope": "69Ga", "quadrupole_coupling_size_MHz": 0.184, "highest_NQR_line_MHz": 0.092}}}, "structure": {"cell": {"a": 5.401, "c": 26.459}, "sites": [["La", "6c", 0, 0, 0.1299], ["La", "6c", 0, 0, 0.3798], ["In", "3a", 0, 0, 0], ["Ga", "3b", 0, 0, 0.5], ["Ga", "6c", 0, 0, 0.2535]], "relaxed_in": "r²SCAN", "starting_structure": "a calculated one from the Alexandria database"}, "ground_state": {"method": "r²SCAN", "program": "dft", "energy_above_hull_meV_per_atom": 64, "magnetic_order": "none"}, "notes_on_the_results": {"notes": ["At Ga1, a coarser mesh of k-points changes the gradient by 8%.", "At Ga2, a coarser mesh of k-points changes the gradient by 12%.", "By Löwdin's projections, Ga1's p orbital along the axis of Vzz holds 0.71 electrons, and the two across it 0.73 each on average; Ga2's p orbital along the axis of Vzz holds 0.71 electrons, and the two across it 0.71 each on average. These counts move charge from anions to cations, so they compare only between sites with like neighbours, and to about 0.03 electron. In our tests an imbalance of under 0.2 electron followed the gradient poorly.", "At La1, La2 and In, a coarser mesh of k-points may change the gradient by up to a quarter, or by 0.04 × 10²¹ V/m² where it is small."]}, "run_times": {"this_property": ["r²SCAN single point with electric field gradients, 2 runs (8 atoms): 14 s (864 k-points) and 17 s (2,048 k-points) on 16 vCPUs (AMD EPYC).", "r²SCAN single point (8 atoms, 500 k-points): 27 s on 4 vCPUs (AMD EPYC).", "Together these used 10 vCPU-minutes."]}}